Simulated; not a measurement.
{"formula": "RbNa2Bi", "space_group": "Pmmn", "property": "effective masses", "method": {"name": "r²SCAN+rVV10 without spin–orbit coupling or phonons, as the bare bands' conductivity masses, averaged over each edge's carriers at 300 K", "program": "The DFT code and BoltzTraP2 26.3.1", "known_error": "In our tests on two lead chalcogenides, of whose gaps spin–orbit coupling takes much, masses without it were about four times the measured ones or more."}, "notes": ["A carrier's mass is the harmonic mean over directions.", "The distance to the next band is the least at one k-point, among the states within 0.1 eV of the edge.", "The remaining notes are on the crystal's structure and ground state.", "Without spin–orbit coupling, the gap in r²SCAN+rVV10 of a compound of Pb, Bi or Po can be far wider than the real one, as it is in PbTe and Bi₂Te₃.", "With spin–orbit coupling a gap in r²SCAN+rVV10 is usually too narrow, so it needn't be nearer the real one than the gap without."], "caution": "Some of these results are doubtful; see the notes after them.", "structure": {"origin_choice": 2, "cell": {"a": 5.465, "b": 7.406, "c": 7.349}, "sites": [["Rb", "2a", 0.25, 0.25, 0.0915], ["Na", "4e", 0.25, 0.0297, 0.6184], ["Bi", "2b", 0.25, 0.75, 0.2844]], "relaxed_in": "r²SCAN+rVV10", "starting_structure": "a calculated one from the Alexandria database"}, "values": {"electron_mass_mₑ": 0.085, "electron_masses_by_direction_mₑ": {"along a": 0.068, "along c": 0.087, "along b": 0.11}, "electron_density_of_states_mass_mₑ": 0.077, "effective_density_of_conduction_states_at_300_K_per_cm3": 5.4e+17, "conduction_bottom_at": "Γ", "distance_to_the_next_conduction_band_eV": 0.95, "hole_mass_mₑ": 0.73, "hole_masses_by_direction_mₑ": {"along a": 0.29, "along b": 2.1, "along c": 8.2}, "hole_density_of_states_mass_mₑ": 1.9, "effective_density_of_valence_states_at_300_K_per_cm3": 6.4e+19, "valence_top_at": "Γ", "distance_to_the_next_valence_band_eV": 0.0}, "ground_state": {"method": "r²SCAN+rVV10", "program": "dft", "energy_above_hull_meV_per_atom": 15, "magnetic_order": "none"}, "notes_on_the_results": {"notes": ["Spin–orbit coupling, which is left out, takes much of HSE06's gap, so the real masses may be far from these, and even several times lighter.", "Spin–orbit coupling may invert these bands, which would make these masses false.", "The remaining notes are on the crystal's structure and ground state.", "The crystal lies 15 meV per atom above another structure of this formula, one from the Materials Project in space group Fm-3m.", "Spin–orbit coupling takes the ground state's density of states at the Fermi level from 0.00 to 0.05 per eV per atom."]}, "run_times": {"this_property": ["r²SCAN+rVV10 single point with band energies (8 atoms, 72 k-points, bands at 39 k-points): 16 s on 4 vCPUs (Intel Xeon).", "r²SCAN+rVV10 single point with band energies, 5 runs (8 atoms, 72 k-points): from 9 s (bands at 252 k-points) to 20 s (bands at 249 k-points) on 16 vCPUs (Intel Xeon), summing to 72 s.", "BoltzTraP2, band interpolation and Boltzmann transport (8 atoms, 5 bands, 715 irreducible k-points): 17 s on 4 vCPUs (AMD EPYC).", "Together these used 21 vCPU-minutes."]}}